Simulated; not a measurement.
{"formula": "Au5Zn", "space_group": "P4/mmm", "property": "Bader charges", "method": {"name": "r²SCAN, with Bader's analysis of the density", "program": "our DFT code", "known_error": "In our tests on over 100 crystals, our DFT code's and VASP's mean charges of an element differed by 0.01 e in the median, and by about 0.3 e at most, in perchlorates, where our DFT code's match a calculation with all the electrons."}, "notes": ["Sites are numbered by element in the order of the structure's list, and are given only where an element's atoms differ by 0.05 e or more.", "A Bader charge is not an oxidation state: in a salt it's usually smaller, and in an alloy it also counts how the atoms share the space.", "Our own script averages the atoms' charges, and gives any maximum of the density on a bond between two like atoms of a non-metal or metalloid to those atoms.", "Electrons between the atoms, as in an electride, count as an atom's unless the density has a maximum there.", "The values leave out spin–orbit coupling."], "caution": "The crystal's structure or ground state is in some doubt; see the notes after the results.", "structure": {"cell": {"a": 2.935, "c": 11.788}, "sites": [["Au", "1a", 0, 0, 0], ["Au", "2g", 0, 0, 0.3515], ["Au", "2h", 0.5, 0.5, 0.1732], ["Zn", "1d", 0.5, 0.5, 0.5]], "relaxed_in": "r²SCAN", "starting_structure": "a calculated one from the Alexandria database"}, "values": {"mean_charges_e": {"Au": -0.13, "Zn": 0.65}, "charges_of_unlike_sites_e": {"Au1": 0.0, "Au2": -0.3, "Au3": -0.02}, "mean_basin_volumes_Å3": {"Au": 18.1, "Zn": 11.0}}, "ground_state": {"method": "r²SCAN", "program": "our DFT code", "energy_above_hull_meV_per_atom": 16, "magnetic_order": "none"}, "notes_on_the_results": {"notes": ["The remaining notes are on the crystal's structure and ground state.", "Another structure of this formula, one from Alexandria in space group Cmmm, lies 6 meV per atom below the crystal."]}, "run_times": {"this_property": ["Our DFT code, r²SCAN single point with Bader charges (6 atoms, 864 k-points): 17 s on 4 vCPUs (AMD EPYC)."]}}